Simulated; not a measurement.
{"formula": "NaCu2NbS4", "space_group": "Ama2", "property": "large polarons", "method": {"name": "r²SCAN, by Fröhlich's model and Feynman's solution of it, from the band masses, the Born charges and the vibrations at Γ", "program": "dft", "known_error": "In our tests on six simple semiconductors and halides, the electrons' coupling lay within 20% of the value that follows from measurements in five (listed by Devreese, arXiv:cond-mat/0004497) and was half of it in CuCl (whose measured phonon we took from memory), and holes, edges of d or f bands and compounds of Pb, Bi or Po weren't tested."}, "notes": ["Masses are in electron masses, at the polar phonons' energy from each band edge, and α is the Fröhlich coupling. The model leaves out short-range forces, which can trap a carrier whatever its α.", "Here k is in the reciprocal vectors of the cell that is given.", "The remaining notes are on the crystal's structure and ground state.", "r²SCAN puts Cu's and Ag's filled d levels too high, so such a compound's gap is typically 0.6 to 1.1 eV too narrow, and can close."], "caution": "Some of these results are doubtful; see the notes after them.", "structure": {"cell": {"a": 7.526, "b": 18.361, "c": 5.542}, "sites": [["Na", "4b", 0.25, 0.171, 0], ["Cu", "4a", 0, 0, 0.0813], ["Cu", "4b", 0.25, 0.3971, 0.0673], ["Nb", "4b", 0.25, 0.3896, 0.5653], ["S", "4b", 0.25, 0.2936, 0.3066], ["S", "4b", 0.25, 0.4958, 0.3324], ["S", "8c", 0.0045, 0.3962, 0.8142]], "relaxed_in": "r²SCAN", "starting_structure": "a calculated one from the Materials Project"}, "values": {"electron_frohlich_coupling": null, "electron_polaron_binding_meV": null, "electron_polaron_mass_m_e": null, "hole_frohlich_coupling": null, "hole_polaron_binding_meV": null, "hole_polaron_mass_m_e": null, "mean_longitudinal_polar_phonon_meV": null}, "ground_state": {"method": "r²SCAN", "program": "dft", "energy_above_hull_meV_per_atom": 24, "magnetic_order": "none"}, "notes_on_the_results": {"notes": ["A polar vibration is so soft that the coupling depends on small errors in the forces. The lowest polar one lies at 7 cm⁻¹, and its kinetic energy is 59% S, 20% Na and 19% Cu. Adding (2.5 meV)² to the square of each vibration's energy changes the coupling by more than our limit of 8%.", "ε∞ is 4.80 and ε₀ is too large to be sure of, and 1/ε∞ − 1/ε₀, as a mean over directions, is 0.169. The longitudinal polar modes that screen most lie between 2 and 28 meV. One mean stands for them only roughly. Of all this, only ε∞ counts as a value.", "Electrons, at a point near k = (0, 0, 0.49): the conductivity mass is 1.4, and α uses ⟨√m⟩² = 2.3. Summed over the polar modes, α is 13.37, and with a mean phonon of 6 meV the length √(ħ/2mω) is 16.2 Å. The polaron is bound by 140 meV, and its mass is 1700. With the band's anisotropy, the coupling is taken to add to the polaron's mass as α = 16.51 would in a round band. By direction and band, the masses run from about 0.84 to 54 or more, so one mass stands for them only roughly. The polaron's binding and mass are unsure, since so strongly coupled a carrier may well trap itself and hop, which a large polaron's model doesn't describe. Another valley at a point near k = (0.47, 1, 0), 0.08 eV further from the gap, is left out. None of these numbers for the electrons counts as a value, since they rest on that soft vibration.", "Holes, at the zone-boundary point k = (0, 1, 0): the conductivity mass is 1.4, and α uses ⟨√m⟩² = 1.6. Summed over the polar modes, α is 11.48, and with a mean phonon of 6 meV the length √(ħ/2mω) is 19.4 Å. The polaron is bound by 104 meV, and its mass is 1300. With the band's anisotropy, the coupling is taken to add to the polaron's mass as α = 15.73 would in a round band. By direction and band, the masses run from about 0.64 to 3.2 or more, so one mass stands for them only roughly. The polaron's binding and mass are unsure, since so strongly coupled a carrier may well trap itself and hop, which a large polaron's model doesn't describe. None of these numbers for the holes counts as a value, since they rest on that soft vibration, and since in r²SCAN another valley at the zone-boundary point k = (0, 0.5, 0.5), or a flat stretch of the band, lies within 0.05 eV of their edge, and the model leaves that out.", "The lowest vibration at Γ, at 7 cm⁻¹, is too near zero to tell whether the crystal would distort.", "In this method a strain lowers the structure's energy, so it is mechanically unstable, and these values are for it undistorted."]}, "run_times": {"this_property": ["r²SCAN DFPT Γ-point phonons, permittivity and Born charges with their ground state (16 atoms, 48 k-points, further k-points of its own for the field's response): 2.0 min on 16 vCPUs (Intel Xeon).", "r²SCAN DFPT Γ-point phonons with their ground state (16 atoms, 162 k-points): 4.1 min on 16 vCPUs (Intel Xeon).", "r²SCAN single point with band energies, 2 runs (16 atoms, 24 k-points): 25 s (bands at 56 k-points) and 32 s (bands at 105 k-points) on 16 vCPUs (Intel Xeon).", "r²SCAN single point with band energies, 5 runs (16 atoms, 24 k-points): from 26 s (bands at 6 k-points) to 41 s (bands at 19 k-points) on 4 vCPUs (Intel Xeon), summing to 2.9 min.", "Together these used 2.1 vCPU-hours."]}}